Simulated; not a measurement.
{"formula": "MgZr4", "space_group": "I4/m", "property": "relaxed structure and formation energy", "method": {"name": "r²SCAN", "program": "dft", "known_error": "On alloys and other crystals with few anions or none in our tests, it missed measured formation enthalpies by 0.05 eV per atom and volumes by 1.5% on average. Its competing phases and elements may have used any of our builds. Put on one zero, their energies agreed within 0.13 meV per atom in nine of ten, but about one magnetic run in fifty ended in another state."}, "notes": ["A learned potential took the relaxation's first steps, and DFT finished it. No distortion of lower symmetry was looked for, except any that an order of spins or orbitals brings, so the crystal may be unstable against one.", "The hull is built from a list of measured and predicted phases of these elements, in the same method. Most of those were relaxed by a learned potential and then loosely by DFT, which in a few left the potential's cell as it was.", "In our tests the cohesive energies of 22 transition metals missed by 0.4 eV per atom on average, and a compound carries its elements' errors in proportion.", "The states at the Fermi level are averaged over about 0.1 eV.", "The formation energy is relative to hcp Mg and ω-Zr (lower in r²SCAN than its usual form).", "Our list of phases has no other structure of this formula, so none was compared."], "caution": "Some of these results are doubtful; see the notes after them.", "structure": {"cell": {"a": 7.227, "c": 4.385}, "sites": [["Mg", "2a", 0, 0, 0], ["Zr", "8h", 0.1891, 0.3875, 0]], "relaxed_in": "r²SCAN", "before_relaxation": {"source": "a calculated one from the Alexandria database", "space_group": "I4/m", "cell": {"a": 7.213, "c": 4.395}, "sites": [["Mg", "2a", 0, 0, 0], ["Zr", "8h", 0.1922, 0.3905, 0]]}}, "values": {"formation_energy_eV_per_atom": 0.056, "energy_above_hull_meV_per_atom": 66, "cohesive_energy_eV_per_atom": 4.84, "band_gap_eV": 0.0, "states_at_fermi_level_per_eV_per_atom": 0.98, "unenhanced_sommerfeld_coefficient_mJ_per_K2_per_mol_of_atoms": 2.31, "density_g_per_cm3": 5.64, "volume_Å3_per_atom": 22.91, "magnetic_order": "ferromagnetic", "kind_of_order_is_decided_in_this_method": false, "net_moment_μB_per_formula_unit": 0.35, "dimensions_of_bonding": 3, "is_polar": false, "nearest_neighbours_Å": {"Zr–Zr": 3.09, "Mg–Zr": 3.12}, "neighbours": {"Mg": "12 Zr (4 at 3.12 and 8 at 3.24 Å) [cuboctahedron]", "Zr": "9 Zr at 3.09 to 3.38 Å and 3 Mg (1 at 3.12 and 2 at 3.24 Å) [cuboctahedron]"}, "lowest_mixture_of_other_formulas": [{"formula": "Zr", "share_of_atoms": 0.6}, {"formula": "MgZr", "space_group": "P4/nmm", "share_of_atoms": 0.4, "formation_energy_eV_per_atom": -0.023, "structure_is_from": "OQMD"}], "energy_above_that_mixture_meV_per_atom": 66}, "notes_on_the_results": {"notes": ["The magnetic order is undecided, since the lowest states are too close to rank with confidence. DFT often gives a metal weak moments that the real one lacks, so this one's may not be real."]}, "run_times": {"relaxation_and_ground_state": ["The learned potential PET-MAD, first guess at the structure, which DFT may not use (5 atoms): 18 s on 4 vCPUs (Intel Xeon).", "r²SCAN single point, 9 runs: from 7 s (5 atoms, 320 k-points, light settings) to 40 s (5 atoms, 320 k-points, spin-polarised, light settings) on 4 vCPUs, summing to 2.5 min.", "r²SCAN single point (10 atoms, 160 k-points, spin-polarised, light settings): 10 s on 16 vCPUs (AMD EPYC).", "r²SCAN relaxation, 2 runs (5 atoms, 320 k-points, spin-polarised): 25 s (9 steps) and 25 s (11 steps) on 16 vCPUs (AMD EPYC).", "r²SCAN single point with band energies (5 atoms, 768 k-points, bands at 282 k-points, spin-polarised): 12 s on 16 vCPUs (AMD EPYC).", "Together these used 31 vCPU-minutes."]}}